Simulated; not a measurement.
{"formula": "CsKTe", "space_group": "P4/nmm", "property": "effective masses", "method": {"name": "r²SCAN+rVV10 without spin–orbit coupling or phonons, as the bare bands' conductivity masses, averaged over each edge's carriers at 300 K", "program": "The DFT code and BoltzTraP2 26.3.1", "known_error": "In our tests against HSE06 with spin–orbit coupling, r²SCAN's mean masses were 8% off for the electrons of 12 semiconductors and 13% off for the holes of nine, which were mostly too light."}, "notes": ["A carrier's mass is the harmonic mean over directions.", "The distance to the next band is the least at one k-point, among the states within 0.1 eV of the edge.", "Spin–orbit coupling on its heavy atoms can change the masses markedly.", "Spin–orbit coupling splits a degenerate valence top, and can make the holes' density-of-states mass lighter.", "The remaining notes are on the crystal's structure and ground state.", "The gap in r²SCAN+rVV10 is typically 20 to 30% too narrow, by our tests.", "With spin–orbit coupling a gap in r²SCAN+rVV10 is usually too narrow, so it needn't be nearer the real one than the gap without."], "caution": "The crystal's structure or ground state is in some doubt; see the notes after the results.", "structure": {"origin_choice": 2, "cell": {"a": 5.519, "c": 9.107}, "sites": [["Cs", "2c", 0.25, 0.25, 0.3561], ["K", "2a", 0.75, 0.25, 0], ["Te", "2c", 0.25, 0.25, 0.7711]], "relaxed_in": "r²SCAN+rVV10", "starting_structure": "a calculated one, made by putting other elements into a structure from the Materials Project or the Crystallography Open Database and relaxing it with the learned potential PET-OMat"}, "values": {"electron_mass_mₑ": 0.28, "electron_masses_by_direction_mₑ": {"in the ab plane": 0.3, "along c": 0.26}, "electron_density_of_states_mass_mₑ": 0.28, "effective_density_of_conduction_states_at_300_K_per_cm3": 3.7e+18, "conduction_bottom_at": "Γ", "distance_to_the_next_conduction_band_eV": 0.51, "hole_mass_mₑ": 2.1, "hole_masses_by_direction_mₑ": {"in the ab plane": 1.5, "along c": 11}, "hole_density_of_states_mass_mₑ": 4.0, "effective_density_of_valence_states_at_300_K_per_cm3": 2e+20, "valence_top_at": "Γ", "distance_to_the_next_valence_band_eV": 0.0}, "ground_state": {"method": "r²SCAN+rVV10", "program": "dft", "energy_above_hull_meV_per_atom": 24, "magnetic_order": "none"}, "notes_on_the_results": {"notes": ["Two bands meet at the valence top, to within 5 meV.", "The remaining notes are on the crystal's structure and ground state.", "The crystal lies 24 meV per atom above another structure of this formula, one from OQMD in space group Pnma."]}, "run_times": {"this_property": ["r²SCAN+rVV10 single point with band energies, 3 runs (6 atoms, 36 k-points): from 3 s (bands at 1 k-point) to 16 s (bands at 30 k-points) on 4 vCPUs, summing to 29 s.", "r²SCAN+rVV10 single point with band energies, 4 runs (6 atoms, 36 k-points): from 4 s (bands at 131 k-points) to 7 s (bands at 320 k-points) on 16 vCPUs (AMD EPYC), summing to 24 s.", "BoltzTraP2, band interpolation and Boltzmann transport (6 atoms, 6 bands, 306 irreducible k-points): 8 s on 4 vCPUs (Intel Xeon).", "Together these used 8.9 vCPU-minutes."]}}